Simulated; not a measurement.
{"material": "amorphous Si₅₉B₂₉Al₇Ba₅ oxide", "nominal_atomic_percent": {"Al": 2.53, "B": 10.47, "Ba": 1.81, "O": 63.9, "Si": 21.3}, "how_its_cells_were_made": "The learned potential PET-MAD-S 1.6 cooled 6 melts of about 100 atoms (starting temperature 4100 to 4500 K) at 110 to 120 K/ps, with its pressure corrected to DFT's, to 45% of their starting temperature, and then to 300 K in a few ps. VASP, in r²SCAN+rVV10 without spin, then relaxed each glass's atoms and volume at 0 K. Springs kept the hot anions from pairing. So fast a quench leaves more disorder than a real glass has, and the composition may really crystallise or unmix.", "caution": "Some of these results are doubtful; see the notes after them.", "cell": "Number 4 of 6. One cell's values scatter about the glass's.", "atoms_in_the_cell": {"Al": 3, "B": 11, "Ba": 1, "O": 66, "Si": 22}, "structure": {"method": "A learned potential's quench, last relaxed in r²SCAN+rVV10 by our DFT code.", "cubic_cell_side_angstrom": 11.466, "positions_angstrom": {"Al": [[1.78, 3.47, 4.34], [7.78, 3.17, 11.3], [7.33, 4.09, 2.68]], "B": [[6.11, 11.26, 2.33], [11.42, 2.5, 7.77], [2.43, 0.85, 5.46], [9.03, 8.46, 6.54], [5.09, 10.23, 10.41], [4.67, 3.75, 3.89], [0.42, 8.99, 0.35], [2.28, 2.72, 8.63], [3.14, 0.96, 1.2], [1.82, 4.63, 1.84], [3.97, 0.35, 3.54]], "Ba": [[10.46, 2.3, 2.0]], "O": [[9.83, 8.05, 5.5], [2.15, 0.18, 0.67], [5.82, 3.5, 3.46], [1.24, 5.55, 10.15], [3.52, 3.99, 4.32], [9.1, 8.74, 2.64], [1.06, 9.73, 10.88], [3.77, 9.98, 10.77], [0.79, 4.59, 5.2], [5.14, 11.13, 3.28], [1.4, 3.58, 2.6], [5.27, 7.32, 5.94], [0.43, 7.74, 3.79], [0.89, 8.43, 6.19], [6.84, 8.42, 4.08], [2.49, 4.41, 0.66], [0.15, 10.67, 8.08], [9.5, 9.2, 7.58], [1.61, 5.91, 2.27], [10.69, 3.08, 6.78], [6.8, 5.54, 1.87], [7.53, 3.77, 6.24], [9.06, 2.17, 10.68], [8.14, 2.15, 8.24], [10.5, 8.91, 0.35], [6.21, 2.59, 10.94], [1.74, 1.88, 4.94], [10.58, 6.72, 1.77], [8.48, 4.75, 8.44], [2.13, 0.28, 6.67], [8.3, 7.38, 0.57], [6.08, 3.72, 8.52], [5.94, 9.22, 10.03], [7.12, 10.35, 2.29], [3.86, 4.8, 9.8], [7.33, 6.01, 4.99], [8.6, 4.1, 3.85], [5.13, 7.21, 8.58], [8.09, 3.14, 1.49], [0.18, 5.3, 7.7], [10.06, 1.01, 3.88], [3.59, 2.78, 8.19], [10.17, 6.24, 9.73], [2.2, 0.15, 9.4], [11.12, 10.16, 4.63], [1.94, 3.06, 9.92], [9.75, 5.3, 5.88], [2.47, 9.5, 8.0], [0.75, 7.63, 8.69], [4.44, 5.1, 7.19], [5.92, 6.82, 11.14], [1.32, 2.54, 7.7], [3.53, 0.3, 4.82], [7.95, 5.08, 10.92], [7.67, 7.17, 9.32], [8.49, 10.41, 4.57], [10.82, 1.96, 8.85], [5.6, 0.03, 10.47], [9.26, 11.41, 9.03], [6.14, 0.81, 1.43], [2.9, 7.1, 7.16], [9.82, 0.12, 6.44], [3.94, 1.64, 0.34], [3.28, 1.02, 2.56], [7.71, 8.09, 6.57], [1.15, 8.31, 1.3]], "Si": [[7.17, 6.23, 0.51], [9.29, 1.55, 9.21], [9.6, 7.96, 1.33], [1.73, 10.94, 7.98], [4.45, 6.72, 7.2], [6.79, 7.47, 5.38], [4.51, 4.09, 8.46], [8.36, 4.79, 5.26], [1.74, 8.15, 7.51], [2.32, 10.74, 10.77], [7.52, 3.57, 7.83], [0.6, 7.15, 2.32], [11.29, 8.6, 5.01], [10.04, 10.71, 7.78], [5.5, 1.29, 0.03], [8.61, 5.88, 9.55], [9.89, 11.25, 4.84], [2.42, 4.49, 10.52], [0.2, 6.16, 9.06], [6.14, 7.65, 9.74], [7.88, 9.48, 3.42], [11.13, 4.59, 6.33]]}}, "density": {"method": "The volume that VASP's r²SCAN+rVV10 gave after the learned potential's quench.", "known_error": "It was 4% from the measured density (root mean square) in 45 oxide glasses and dense films.", "g_per_cm3": 2.22}, "thermal_conductivity": {"method": "Calculated by the harmonic theory of Allen and Feldman, in r²SCAN+rVV10 without spin, by our plane-wave PAW DFT code. That relaxed the cell's atoms again at its volume, to 0.003 eV/Å, and found its force constants by perturbation theory, at 500 eV and Γ. They were interpolated to 4×4×4 wavevectors, with the long-ranged forces of the Born charges. A mode's diffusivity sums its couplings to the others by the heat flux, and we gave that sum's delta function a Gaussian's standard deviation of 1.5 meV, which is four spacings of the lower half of the modes. The modes have Bose–Einstein statistics, and the structure is frozen at every temperature. Anharmonicity, the long free paths of sound waves, any electrons' heat and a film's interfaces are left out.", "known_error": "It usually reads low, and it failed its check on films. For about 55 bulk oxide glasses at room temperature, it gave a median 0.8 of the measured value, and 0.65 to 1.1 for eight in ten. About a quarter of those were measured as diffusivities, which we multiplied by our own heat capacities. For 19 oxide and nitride films the median was 0.8 too, but that range was 0.5 to 1.6, and it predicted the changes between one laboratory's films no better than assuming none. In–Zn and In–Ga–Zn oxides read 0.45 to 0.75, and no oxide of Hf or Zr could be checked. Other temperatures are nearly unchecked, and the cold values can be much lower still, as Si₃N₄'s was at 100 K.", "cautions": ["Some of these results are doubtful; see the notes after them."], "at_300_k_w_per_m_k": 0.78, "along_x_y_and_z_at_300_k_w_per_m_k": [0.949, 0.619, 0.772], "by_temperature_w_per_m_k": {"100 K": 0.398, "150 K": 0.544, "200 K": 0.648, "250 K": 0.723, "300 K": 0.78, "400 K": 0.86, "500 K": 0.911, "600 K": 0.945}, "notes_on_the_results": {"cautions": ["In this cell, some interpolated modes away from Γ are imaginary, and are left out."]}}, "dielectric_response": {"method": "Perturbation theory in r²SCAN+rVV10 by our DFT code, on a shifted 2×2×2 mesh, with the ions' part from the harmonic modes at Γ. One soft mode can dominate that part in a cell.", "known_error": "These weren't themselves checked against measurements. In 356 oxide cells both constants were a median 2% above those of a method in VASP, whose static constant erred by about 25% against measured oxides. That one was 1.6 to 1.8 times too high for five of nine films with much La or Zr, and only 0.4 to 0.6 of the four highest measured constants, those of Nb₂O₅, SrTa₂O₆, LaLuO₃ and a bismuth borate.", "electronic_dielectric_constant": 2.17, "static_dielectric_constant": 5.25, "mean_born_charges_e": {"Al": 2.69, "B": 2.17, "Ba": 2.53, "O": -1.59, "Si": 3.21}}, "notes_on_the_results": {"caution": ["In this cell, as last relaxed in r²SCAN+rVV10 by our DFT code, boron has only two neighbours within 2 Å at 1 of 11 sites. The learned potential's fast quench often leaves such atoms, which a real glass needn't have. In r²SCAN+rVV10, cells with them typically have a harmonic mode at 1,800 to 2,100 cm⁻¹, which cells without them lack."]}, "run_times": ["r²SCAN+rVV10 relaxation, perturbation theory with a field and Allen–Feldman sums in our DFT code (103 atoms): 604 s on 16 vCPUs (AMD EPYC)."]}